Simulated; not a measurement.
{"formula": "Y6Si2AsSe3", "space_group": "C2/m", "property": "electric field gradients and quadrupole couplings", "method": {"name": "r²SCAN", "program": "dft", "known_error": "In our tests on 74 crystals, 83 quadrupole couplings of various elements lay typically 10% from the measured ones, and within 25% four times in five, though small ones can be far off."}, "notes": ["The gradients are for atoms at rest. Vzz is the tensor's principal value of largest size. A coupling is the size of eQVzz/h, for the isotope's tabulated quadrupole moment Q (Stone, IAEA, INDC(NDS)-0833, 2021). A site's number counts its element's sites in the structure's order."], "caution": "Some of these results are doubtful; see the notes after them.", "structure": {"cell": {"a": 18.003, "b": 4.108, "c": 8.261, "beta": 103.57}, "sites": [["Y", "4i", 0.165, 0, 0.0947], ["Y", "4i", 0.1702, 0, 0.5754], ["Y", "4i", 0.4945, 0, 0.7546], ["Si", "4i", 0.3336, 0, 0.6672], ["As", "2a", 0, 0, 0], ["Se", "2c", 0, 0, 0.5], ["Se", "4i", 0.335, 0, 0.1657]], "relaxed_in": "r²SCAN", "starting_structure": "a calculated one from the Alexandria database"}, "values": {"sites": {"Y1": {"Vzz_1e21_V_per_m2": 2.4, "asymmetry": 0.4}, "Y2": {"Vzz_1e21_V_per_m2": 1.0, "asymmetry": 0.06}, "Y3": {"Vzz_1e21_V_per_m2": -2.2, "asymmetry": 0.17}, "Si": {"Vzz_1e21_V_per_m2": 0.17, "asymmetry": 0.42}, "As": {"Vzz_1e21_V_per_m2": 1.4, "asymmetry": 0.35, "Vzz_axis": "at 55° to its shortest bond (to Y)", "isotope": "75As", "quadrupole_coupling_size_MHz": 10.5, "highest_NQR_line_MHz": 5.37}, "Se1": {"Vzz_1e21_V_per_m2": -1.68, "asymmetry": 0.06}, "Se2": {"Vzz_1e21_V_per_m2": -1.75, "asymmetry": 0.2}}}, "ground_state": {"method": "r²SCAN", "program": "dft", "energy_above_hull_meV_per_atom": 4, "magnetic_order": "none"}, "notes_on_the_results": {"notes": ["By Löwdin's projections, As's p orbital along the axis of Vzz holds 1.37 electrons, and the two across it 1.36 each on average. These counts move charge from anions to cations, so they compare only between sites with like neighbours, and to about 0.03 electron. In our tests an imbalance of under 0.2 electron followed the gradient poorly.", "At Y1, Y2, Y3, Si, Se1 and Se2, a coarser mesh of k-points may change the gradient by up to a quarter, or by 0.04 × 10²¹ V/m² where it is small."]}, "run_times": {"this_property": ["r²SCAN single point with electric field gradients, 2 runs (12 atoms): 17 s (288 k-points) and 28 s (756 k-points) on 16 vCPUs (AMD EPYC).", "r²SCAN single point (12 atoms, 288 k-points): 16 s on 16 vCPUs (AMD EPYC).", "Together these used 16 vCPU-minutes."]}}